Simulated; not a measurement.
{"formula": "La2NiGeO6", "space_group": "P2_1/c", "property": "altermagnetism and spin splitting", "method": {"name": "r²SCAN+U (U = 2.4 eV on Ni)", "program": "dft", "known_error": "Its classing of a given order agreed with a second analysis for all 137 antiferromagnets in our tests, so it is as sure as the calculated order and structure."}, "notes": ["The remaining notes are on the crystal's structure and ground state.", "In our tests on oxides of divalent Mn or Ni, the gap in r²SCAN with a U was mostly too narrow, by up to 1.8 eV.", "r²SCAN+U can choose the wrong magnetic order, or give one to a crystal that really has none."], "values": {"is_altermagnet": false, "largest_spin_moment_within_a_sphere_μB": 1.7, "best_other_order_less_best_altermagnet_meV_per_magnetic_atom": -1.2}, "structure": {"cell": {"a": 5.525, "b": 5.492, "c": 9.522, "beta": 125.26}, "sites": [["La", "4e", 0.2553, 0.023, 0.75], ["Ni", "2a", 0, 0, 0], ["Ge", "2d", 0.5, 0, 0.5], ["O", "4e", 0.1907, 0.0092, 0.2611], ["O", "4e", 0.2741, 0.7149, 0.0375], ["O", "4e", 0.3256, 0.2335, 0.0381]], "relaxed_in": "r²SCAN+U (U = 2.4 eV on Ni)", "starting_structure": "a calculated one from the Alexandria database"}, "ground_state": {"method": "r²SCAN+U", "program": "dft", "energy_above_hull_meV_per_atom": 0, "magnetic_order": "antiferromagnetic"}, "notes_on_the_results": {"notes": ["In the calculated order, spins are opposed in 2/3 of the Ni–Ni pairs at 5.50 Å and in none at 7.79 Å. The real crystal's pattern can be another.", "It isn't an altermagnet, since a translation takes one spin's atoms to the other's, which makes the two spins' bands the same at every k-point. Of the orders that were searched, the best altermagnet lies 1.2 meV per Ni higher. That compares the best order of each sort on the structure and k-points of the search's rougher runs, and so leaves out what each gains by relaxing. The two oppose about the same shares of the near pairs of spins, so a list of orders by those shares may show them as one."]}}